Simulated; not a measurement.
{"formula": "RbK3Ru2O8", "space_group": "P-3m1", "property": "band gap", "method": {"name": "HSE06, without phonons or spin–orbit coupling", "program": "dft", "known_error": "In our one test on a magnet of a 4d or 5d metal HSE06's gap was about 2 eV wider than the measured one, and in 44 magnetic insulators of 3d metals it missed by 0.7 eV on average."}, "notes": ["Whether the gap is direct is judged in the zone of the magnetic cell, which is twice as large as the crystal's primitive cell and folds its bands.", "Excitations within a partly filled d shell can absorb light far below this gap.", "An atomic sphere holds only a third to three quarters of a 4d or 5d ion's spin.", "The remaining notes are on the crystal's structure and ground state.", "r²SCAN can choose the wrong magnetic order, or give one to a crystal that really has none."], "caution": "The crystal's structure or ground state is in some doubt; see the notes after the results.", "structure": {"cell": {"a": 6.15, "c": 8.33}, "sites": [["Rb", "1a", 0, 0, 0], ["K", "1b", 0, 0, 0.5], ["K", "2d", "1/3", "2/3", 0.1804], ["Ru", "2d", "1/3", "2/3", 0.6891], ["O", "2d", "1/3", "2/3", 0.4795], ["O", "6i", 0.1793, 0.8207, 0.7707]], "relaxed_in": "r²SCAN", "starting_structure": "a calculated one from the Alexandria database"}, "values": {"band_gap_eV": 2.58, "gap_type": "indirect", "least_direct_gap_eV": 2.63, "sizes_of_the_largest_moments_within_atomic_spheres_μB": {"Ru": 0.82, "O": 0.17}}, "ground_state": {"method": "r²SCAN", "program": "dft", "energy_above_hull_meV_per_atom": 67, "band_gap_eV": 1.27, "magnetic_order": "antiferromagnetic"}, "notes_on_the_results": {"notes": ["The remaining notes are on the crystal's structure and ground state.", "The ground state leaves out spin–orbit coupling, which is strong on Ru, and can change or remove the moments, and with them the order and any gap."]}, "run_times": {"this_property": ["HSE06 single point with band energies (28 atoms, 16 k-points, bands at 6 k-points, spin-polarised): 2.5 min on 16 vCPUs (Intel Xeon)."]}}